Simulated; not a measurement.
{"formula": "Pd2Cu5Ag", "space_group": "I4/mmm", "property": "plasma frequency and Fermi velocity", "method": {"name": "r²SCAN", "program": "The DFT code and BoltzTraP2 26.3.1", "known_error": "In our tests on 28 metals, its plasma frequencies missed the measured ones by 13% in the median and were mostly too high, most of all in the magnets Fe and FeSn, at 1.7 and 2.6 times the measured."}, "notes": ["BoltzTraP2 interpolated the bands from 183 irreducible k-points. The sums over the Fermi surface are at 300 K, without spin–orbit coupling. The plasma frequency is Drude's, unscreened. All electrons are taken to have one mean free path λ, which isn't calculated. Correlations that make electrons heavier are left out."], "structure": {"cell": {"a": 5.408, "c": 7.182}, "sites": [["Pd", "4c", 0, 0.5, 0], ["Cu", "2a", 0, 0, 0], ["Cu", "8f", 0.25, 0.25, 0.25], ["Ag", "2b", 0, 0, 0.5]], "relaxed_in": "r²SCAN", "starting_structure": "a calculated one from the Alexandria database"}, "values": {"plasma_frequency_eV": 6.81, "rms_fermi_velocity_1e5_m_per_s": 8.62, "resistivity_times_mean_free_path_1e-16_ohm_m2": 9.8, "lowest_plasma_frequency_eV": 6.66, "highest_plasma_frequency_eV": 7.1, "resistivity_times_mean_free_path_along_best_axis_1e-16_ohm_m2": 9.11, "resistivity_times_mean_free_path_along_worst_axis_1e-16_ohm_m2": 10.2}, "ground_state": {"method": "r²SCAN", "program": "dft", "energy_above_hull_meV_per_atom": 52, "magnetic_order": "none"}, "notes_on_the_results": {"notes": ["The plasma frequency is 6.66 eV in the ab plane and 7.10 along c, with a root mean square of 6.81. On their own k-mesh, these sums have 0.31 states per eV and atom at the Fermi level.", "The resistivity times λ is 10.2 × 10⁻¹⁶ Ω m² in the ab plane and 9.11 along c, with a harmonic mean of 9.80."]}, "run_times": {"this_property": ["r²SCAN single point with band energies, 2 runs (8 atoms, 432 k-points): 21 s (bands at 75 k-points) and 31 s (bands at 183 k-points) on 4 vCPUs (AMD EPYC).", "r²SCAN single point with band energies (8 atoms, 432 k-points, bands at 320 k-points): 11 s on 16 vCPUs (AMD EPYC).", "BoltzTraP2, band interpolation and Boltzmann transport, 2 runs (8 atoms, 5 bands): 8 s (75 irreducible k-points) and 11 s (183 irreducible k-points) on 4 vCPUs (AMD EPYC).", "Together these used 7.7 vCPU-minutes."]}}